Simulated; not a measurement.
{"formula": "CaYNi2Al4", "space_group": "Amm2", "property": "electric field gradients and quadrupole couplings", "method": {"name": "r²SCAN", "program": "our DFT code", "known_error": "In our tests on 74 crystals, 83 quadrupole couplings of various elements lay typically 10% from the measured ones, and within 25% four times in five, though small ones can be far off."}, "notes": ["The gradients are for atoms at rest. Vzz is the tensor's principal value of largest size. A coupling is the size of eQVzz/h, for the isotope's tabulated quadrupole moment Q (Stone, IAEA, INDC(NDS)-0833, 2021). A site's number counts its element's sites in the structure's order."], "caution": "Some of these results are doubtful; see the notes after them.", "values": {"sites": {"Ca": {"Vzz_1e21_V_per_m2": -2.83, "asymmetry": 0.62, "isotope": "43Ca", "quadrupole_coupling_size_MHz": 2.79, "highest_NQR_line_MHz": 0.573}, "Y": {"Vzz_1e21_V_per_m2": -8.49, "asymmetry": 0.93}, "Ni1": {"Vzz_1e21_V_per_m2": -1.9, "asymmetry": 0.12, "isotope": "61Ni", "quadrupole_coupling_size_MHz": 7.45, "highest_NQR_line_MHz": 3.73}, "Ni2": {"Vzz_1e21_V_per_m2": -1.74, "asymmetry": 0.57, "isotope": "61Ni", "quadrupole_coupling_size_MHz": 6.81, "highest_NQR_line_MHz": 3.58}, "Al1": {"Vzz_1e21_V_per_m2": 2.57, "asymmetry": 0.23, "Vzz_axis": "along c", "isotope": "27Al", "quadrupole_coupling_size_MHz": 9.1, "highest_NQR_line_MHz": 2.7}, "Al2": {"Vzz_1e21_V_per_m2": 2.2, "asymmetry": 0.0, "Vzz_axis": "at 67° to its shortest bond (to Ni)", "isotope": "27Al", "quadrupole_coupling_size_MHz": 7.8, "highest_NQR_line_MHz": 2.34}}}, "structure": {"cell": {"a": 6.955, "b": 4.029, "c": 10.326}, "sites": [["Ca", "2a", 0, 0, 0], ["Y", "2b", 0.5, 0, 0.11], ["Ni", "2a", 0, 0, 0.2716], ["Ni", "2b", 0.5, 0, 0.8366], ["Al", "4c", 0.1942, 0, 0.7221], ["Al", "4c", 0.3082, 0, 0.3887]], "relaxed_in": "r²SCAN", "starting_structure": "a calculated one from the Open Quantum Materials Database"}, "ground_state": {"method": "r²SCAN", "program": "our DFT code", "energy_above_hull_meV_per_atom": 9, "magnetic_order": "none"}, "notes_on_the_results": {"notes": ["By Löwdin's projections, Al1's p orbital along the axis of Vzz holds 0.76 electrons, and the two across it 0.84 each on average; Al2's p orbital along the axis of Vzz holds 0.78 electrons, and the two across it 0.83 each on average. These counts move charge from anions to cations, so they compare only between sites with like neighbours, and to about 0.03 electron. In our tests an imbalance of under 0.2 electron followed the gradient poorly.", "The gradient at Ni1 and Ni2 is less sure than the known error says. In our repeats of gradients over 0.3 × 10²¹ V/m² that passed our other checks, our DFT code's and VASP's sizes differed by over a quarter at 17 of 48 sites of Ni and 12 of 44 of Ir, against 4% of all others.", "At Ca, Y, Ni1 and Ni2, a coarser mesh of k-points may change the gradient by up to a quarter, or by 0.04 × 10²¹ V/m² where it is small.", "Where the asymmetry is near 1, Vzz's sign and axis say little."]}, "run_times": {"this_property": ["Our DFT code, r²SCAN single point with electric field gradients, 2 runs (8 atoms): 19 s (1,344 k-points) and 32 s (2,560 k-points) on 16 vCPUs (AMD EPYC).", "Our DFT code, r²SCAN single point (8 atoms, 600 k-points): 38 s on 4 vCPUs (AMD EPYC).", "Together these used 16 vCPU-minutes."]}}